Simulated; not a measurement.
{"formula": "SnGe2Te3", "space_group": "Immm", "property": "relaxed structure and formation energy", "method": {"name": "r²SCAN+rVV10", "program": "dft"}, "notes": ["A learned potential took the relaxation's first steps, and DFT finished it. No distortion of lower symmetry was looked for, except any that an order of spins or orbitals brings, so the crystal may be unstable against one.", "The values with spin–orbit coupling rest on a further run, with no atom moved. All the others leave it out.", "The hull is built from a list of measured and predicted phases of these elements, in the same method. Most of those were relaxed by a learned potential and then loosely by DFT, which in a few left the potential's cell as it was.", "A label such as Te1 counts that element's sites, in the structure's order.", "The formation energy is relative to grey Sn, diamond Ge and trigonal Te."], "caution": "Some of these results are doubtful; see the notes after them.", "values": {"formation_energy_eV_per_atom": -0.093, "energy_above_hull_meV_per_atom": 47, "cohesive_energy_eV_per_atom": 3.28, "band_gap_eV": 0.0, "states_at_fermi_level_per_eV_per_atom": 0.006, "unenhanced_sommerfeld_coefficient_mJ_per_K2_per_mol_of_atoms": 0.014, "density_g_per_cm3": 6.38, "volume_Å3_per_atom": 28.06, "magnetic_order": "none", "formation_energy_with_spin_orbit_eV_per_atom": -0.084, "band_gap_with_spin_orbit_eV": 0.0, "states_at_fermi_level_with_spin_orbit_per_eV_per_atom": 0.004, "dimensions_of_bonding": 3, "is_polar": false, "nearest_neighbours_Å": {"Ge–Te": 2.96, "Sn–Te": 3.04}, "neighbours": {"Sn": "6 Te (2 at 3.04 and 4 at 3.12 Å) [SnTe₆ octahedron, angles 87 to 93°]", "Ge": "6 Te (2 at 2.96, 2 at 3.02 and 2 at 3.05 Å) [GeTe₆ octahedron]", "Te1": "4 Ge at 3.02 Å and 2 Sn at 3.04 Å", "Te2": "4 Ge (2 at 2.96 and 2 at 3.05 Å) and 2 Sn at 3.12 Å"}, "lowest_mixture_of_other_formulas": [{"formula": "GeTe", "space_group": "R-3m", "share_of_atoms": 0.667, "formation_energy_eV_per_atom": -0.069, "structure_is_from": "Alexandria"}, {"formula": "SnTe", "space_group": "Fm-3m", "share_of_atoms": 0.333, "formation_energy_eV_per_atom": -0.283, "structure_is_from": "the Materials Project"}], "energy_above_that_mixture_meV_per_atom": 47}, "structure": {"cell": {"a": 4.287, "b": 6.089, "c": 12.898}, "sites": [["Sn", "2a", 0, 0, 0], ["Ge", "4i", 0, 0, 0.3347], ["Te", "2d", 0.5, 0, 0.5], ["Te", "4j", 0.5, 0, 0.1762]], "relaxed_in": "r²SCAN+rVV10", "before_relaxation": {"source": "a calculated one from the Alexandria database", "space_group": "Immm", "cell": {"a": 4.327, "b": 6.157, "c": 13.053}, "sites": [["Sn", "2a", 0, 0, 0], ["Ge", "4i", 0, 0, 0.3348], ["Te", "2d", 0.5, 0, 0.5], ["Te", "4j", 0.5, 0, 0.1773]]}}, "notes_on_the_results": {"notes": ["The states at the Fermi level are averaged over about 0.1 eV. The mesh of k-points doesn't resolve so few, so they and the Sommerfeld coefficient are only rough.", "Through its 6 Te, Sn shares edges with 2 Sn and 10 Ge, and corners with 2 Sn (Sn–Te–Sn 180°) and 4 Ge. Through its 6 Te, Ge shares edges with 5 Sn and 7 Ge, and corners with 2 Sn and 4 Ge (Ge–Te–Ge 175 to 180°).", "Another structure of this formula, one from OQMD in space group P-3m1, lies 7 meV per atom below the crystal. That structure has a formation energy of −0.100 eV per atom and 27.9 Å³ per atom, and is listed with 6 atoms in its primitive cell. On its own mesh of k-points, that structure's gap is 0.3 eV in r²SCAN+rVV10 (a full calculation, which looks between those k-points, may find it up to 1 eV narrower, or closed).", "No moments survive from a start with parallel spins.", "Any gap is under 0.05 eV, as the valence and conduction bands touch or nearly do. They are at most 0.01 eV apart.", "With spin–orbit coupling any gap is at most 0.02 eV.", "Its bands, in r²SCAN+rVV10, touch or overlap only slightly, and that functional can close a real gap."], "on_the_method": {"known_error": "On compounds with a large volume per atom in our tests, it missed measured formation enthalpies by 0.06 eV per atom and volumes by 1.7% on average. Its competing phases and elements may have used any of our builds. Put on one zero, their energies agreed within 0.13 meV per atom in nine of ten, but about one magnetic run in fifty ended in another state."}}, "run_times": {"relaxation_and_ground_state": ["The learned potential PET-MAD, first guess at the structure, which DFT may not use (6 atoms): 10 s on 4 vCPUs (AMD EPYC).", "r²SCAN+rVV10 single point, 4 runs (6 atoms): from 6 s (240 k-points) to 9 s (64 k-points, spin-polarised, light settings) on 4 vCPUs (AMD EPYC), summing to 29 s.", "r²SCAN+rVV10 relaxation (6 atoms, 120 k-points, 6 steps): 14 s on 4 vCPUs (AMD EPYC).", "r²SCAN+rVV10 single point with band energies, 2 runs (6 atoms, 135 k-points): 8 s (bands at 137 k-points) and 13 s (bands at 712 k-points) on 16 vCPUs (AMD EPYC).", "r²SCAN+rVV10 single point with band energies, 2 runs (6 atoms, 135 k-points): 5 s (bands at 30 k-points) and 7 s (bands at 8 k-points) on 4 vCPUs (AMD EPYC).", "r²SCAN+rVV10 single point with density of states (6 atoms, 135 k-points, 1,080-point k-mesh for the density of states): 8 s on 16 vCPUs (AMD EPYC).", "r²SCAN+rVV10+SOC single point with density of states (6 atoms, 135 k-points, 1,080-point k-mesh for the density of states): 19 s on 16 vCPUs (AMD EPYC).", "r²SCAN+rVV10+SOC single point with band energies (6 atoms, 135 k-points, bands at 9 k-points): 8 s on 16 vCPUs (AMD EPYC).", "Together these used 19 vCPU-minutes."]}}